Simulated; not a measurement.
{"formula": "AgZn3InS5", "space_group": "P1", "property": "electronic permittivity and Born charges", "method": {"name": "HSE06 perturbation theory, with the ions held, on the structure from r²SCAN", "program": "dft", "known_error": "In our tests of HSE06 on 19 crystals without moments, the electronic permittivity was typically 2% from the measured one, and at worst 35% too low."}, "notes": ["Those differ slightly, which adds to the error of any difference between the runs, and can by itself fail a check.", "The indices and the reflectance, at normal incidence, hold well below the gap and above the vibrations, and the polarisability is by Clausius and Mossotti's relation. A single permittivity is a mean over directions, and the single index and the reflectance follow from the mean electronic permittivity. The principal indices are listed lowest first, and the birefringence is their spread.", "Tensors have x along a and y in the plane of a and b, and a Born tensor is that of the atom at its site's listed position, with a row for each direction of the field. An element's sites are numbered in the structure's order.", "The structure's stability wasn't tested in HSE06.", "The remaining notes are on the crystal's structure and ground state.", "r²SCAN puts Cu's and Ag's filled d levels too high, so such a compound's gap is typically 0.6 to 1.1 eV too narrow, and can close."], "caution": "Some of these results are doubtful; see the notes after them.", "values": {"electronic_permittivity": 5.4, "refractive_index": 2.32, "principal_refractive_indices": [2.315, 2.32, 2.337], "birefringence": 0.021, "reflectance_below_the_gap": 0.159, "electronic_polarisability_Å3_per_formula_unit": 30.4, "electronic_permittivity_tensor": [[5.46, 0.01, 0.01], [0.01, 5.36, 0.01], [0.01, 0.01, 5.38]], "born_charges_e": [{"site": "Ag1", "mean": 0.99, "tensor": [[1.04, 0.01, -0.03], [-0.02, 0.97, 0.06], [0.04, -0.01, 0.96]]}, {"site": "Ag2", "mean": 1.0, "tensor": [[1.05, 0, -0.02], [0.04, 1.0, 0], [0.03, -0.01, 0.96]]}, {"site": "Zn1", "mean": 2.05, "tensor": [[2.08, 0.01, 0.01], [0, 2.13, -0.12], [-0.02, 0.12, 1.94]]}, {"site": "Zn2", "mean": 2.05, "tensor": [[2.09, 0.15, -0.01], [-0.09, 1.93, 0], [-0.02, 0.07, 2.12]]}, {"site": "Zn3", "mean": 2.03, "tensor": [[2.07, -0.07, 0.14], [0.04, 2.13, 0.14], [-0.13, -0.1, 1.9]]}, {"site": "Zn4", "mean": 2.04, "tensor": [[2.1, 0.03, -0.04], [0.03, 1.99, -0.11], [0.02, 0.12, 2.03]]}, {"site": "Zn5", "mean": 2.05, "tensor": [[2.11, -0.15, 0], [0.1, 1.96, -0.04], [0.02, 0.04, 2.07]]}, {"site": "Zn6", "mean": 2.05, "tensor": [[2.1, 0.11, 0.1], [-0.04, 2.01, -0.02], [-0.15, -0.12, 2.03]]}, {"site": "In1", "mean": 2.84, "tensor": [[2.96, -0.07, 0.02], [-0.04, 2.77, 0.01], [0.02, -0.03, 2.79]]}, {"site": "In2", "mean": 2.85, "tensor": [[2.96, -0.01, -0.01], [-0.03, 2.72, 0.05], [0.03, 0.04, 2.86]]}, {"site": "S1", "mean": -1.97, "tensor": [[-2.16, -0.06, 0.25], [-0.08, -1.97, -0.25], [0.27, -0.32, -1.77]]}, {"site": "S2", "mean": -1.95, "tensor": [[-2.11, 0.15, -0.04], [0.18, -1.6, 0.03], [0, -0.04, -2.15]]}, {"site": "S3", "mean": -2.11, "tensor": [[-2.2, -0.05, 0.04], [-0.05, -2.17, 0.04], [0.04, -0.03, -1.97]]}, {"site": "S4", "mean": -1.98, "tensor": [[-2.31, -0.12, -0.25], [-0.11, -1.92, 0.24], [-0.2, 0.25, -1.72]]}, {"site": "S5", "mean": -1.97, "tensor": [[-1.52, 0.01, -0.07], [0, -2.16, -0.09], [-0.01, 0.08, -2.22]]}, {"site": "S6", "mean": -1.96, "tensor": [[-2.15, 0.12, 0.18], [0.18, -2.04, 0.3], [0.19, 0.22, -1.7]]}, {"site": "S7", "mean": -1.99, "tensor": [[-2.17, -0.18, 0.1], [-0.22, -1.55, 0.04], [0.08, 0.05, -2.26]]}, {"site": "S8", "mean": -2.06, "tensor": [[-2.14, 0, -0.06], [-0.02, -2.03, 0.1], [-0.03, -0.02, -2.02]]}, {"site": "S9", "mean": -1.98, "tensor": [[-2.29, 0.14, -0.28], [0.13, -1.94, -0.22], [-0.19, -0.24, -1.71]]}, {"site": "S10", "mean": -1.97, "tensor": [[-1.52, -0.03, -0.04], [-0.01, -2.23, -0.15], [0.02, -0.06, -2.17]]}]}, "measured": ["Measured on Zn3AgInS5 (phase not stated): refractive index 2.5 (at 532 nm, along c, 298 K).", "Measured on Zn3AgInS5 (phase not stated): refractive index 2.31 (at 1064 nm, in the basal plane, 298 K).", "Measured on Zn3AgInS5 (phase not stated): refractive index 2.34 (at 1064 nm, along c, 298 K)."], "structure": {"cell": {"a": 6.433, "b": 6.788, "c": 10.397, "alpha": 70.84, "beta": 89.95, "gamma": 89.91}, "sites": [["Ag", "1a", 0, 0, 0], ["Ag", "1a", 0.498, 0.5224, 0.6046], ["Zn", "1a", 0.0013, 0.1942, 0.5921], ["Zn", "1a", 0.4951, 0.9396, 0.7926], ["Zn", "1a", 0.4966, 0.3366, 0.0077], ["Zn", "1a", 0.496, 0.1272, 0.4069], ["Zn", "1a", 0.9893, 0.3921, 0.2111], ["Zn", "1a", 0.9945, 0.8012, 0.4052], ["In", "1a", 0.4966, 0.7371, 0.1987], ["In", "1a", 0.9962, 0.603, 0.803], ["S", "1a", 0.3585, 0.8151, 0.3969], ["S", "1a", 0.3602, 0.1768, 0.5982], ["S", "1a", 0.3605, 0.3867, 0.2072], ["S", "1a", 0.3802, 0.6019, 0.8181], ["S", "1a", 0.3932, 0.0177, 0.9891], ["S", "1a", 0.8579, 0.9498, 0.785], ["S", "1a", 0.8591, 0.3456, 0.0143], ["S", "1a", 0.8622, 0.1266, 0.4004], ["S", "1a", 0.8807, 0.7168, 0.2165], ["S", "1a", 0.8926, 0.5239, 0.596]], "relaxed_in": "r²SCAN", "starting_structure": "a calculated one from the Materials Project"}, "ground_state": {"method": "r²SCAN", "program": "dft", "energy_above_hull_meV_per_atom": 15, "magnetic_order": "none"}, "notes_on_the_results": {"notes": ["The field's k-mesh was a little too coarse. So HSE06's response is corrected by two thirds of the change that r²SCAN shows from that mesh to a converged one, since HSE06's electronic permittivity changed by about that share in our tests. Uncorrected, the mean electronic permittivity is 5.26."]}, "run_times": {"this_property": ["HSE06 single point (20 atoms, 12 k-points): 40 s on 16 vCPUs (AMD EPYC).", "HSE06 DFPT permittivity and Born charges with their ground state (20 atoms, 12 k-points): 12 min on 32 vCPUs (AMD EPYC).", "r²SCAN DFPT permittivity and Born charges with their ground state (20 atoms, 12 k-points): 86 s on 16 vCPUs (AMD EPYC).", "r²SCAN DFPT permittivity and Born charges with their ground state (20 atoms, 36 k-points, further k-points of its own for the field's response): 1.9 min on 16 vCPUs (AMD EPYC).", "Together these used 7.5 vCPU-hours."]}}